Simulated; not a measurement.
{"molecule": "BiBr2", "what": "The cross section and rate for the ionisation of bismuth dibromide by electrons, with its polarisability, in the gas", "formula": "BiBr2", "about": "Each species is calculated as one molecule in vacuum, in its lowest form found. Molecules are chosen to fill series, and some have never been made.", "series": ["The ions of MBr2, in the gas", "The ions of BiX2, in the gas", "The ions of BiBrₙ, in the gas"], "method": {"structure": "The lowest form found of the neutral, a doublet, from starts that the learned potential OrbMol-v2 proposed. It was relaxed in ωB97X-D3(BJ), in PySCF.", "cross_section": "The binary-encounter-Bethe (BEB) model of Kim and Rudd (Phys. Rev. A 50, 3954), a formula with no fitted constant, on the binding and kinetic energies of Hartree–Fock orbitals from PySCF 2.15.1. Those are in def2-TZVP. The level with the largest share (91%) of the orbital that ωB97X-D3(BJ)'s ion lacks is moved to ωB97M-V's vertical ionisation energy, as is any that lies above that, and the others keep Hartree–Fock's energies, which are often too deep. The rates depend strongly on those levels, so they're rougher than the peak. It's the total over all the ions that a collision gives, but leaves out excitation followed by autoionisation. Orbitals of like energies are listed together. Atoms beyond Ne have that basis uncontracted, and SBKJC core potentials, after Huo and Kim (Chem. Phys. Lett. 319, 576). Ionisation from those cores is left out.", "on_G₀W₀'s_levels": "The same sum, on ωB97X-D3(BJ)'s orbitals in that basis, with their binding energies from PySCF's G₀W₀ (density-fitted, by analytic continuation), and with no level moved. Each estimates a band of the photoelectron spectrum, without spin–orbit coupling, though beyond about 20 eV a real band often breaks up into satellites. Levels that DFT puts deeper than 40 eV only keep DFT's energies, and are marked so. A level's make-up is Löwdin's, in the free atoms' orbitals. Each spin has levels of its own, which only roughly stand for the ion's multiplets.", "dipole_and_polarisability": "ωB97M-V without its VV10 term, in PySCF, with all electrons in x2c-TZVPPall and diffuse functions. The polarisability is the electronic part alone, from the dipole in small static fields."}, "checks_against_measurements": ["On 13 measured peak cross sections of main-group molecules (etchants, CO2 and halides of Si, Ga, Ge and Sn), BEB on Hartree–Fock's levels is off by a mean of 1.54 Å² (20.6%), and it misses the limits that were set beforehand (20% in values, 50% in their differences, and 85% of those with the right sign). Its mean signed error is -9.8%, and its largest is 3.71 Å². Its differences between related molecules are 38% off, and 10 of the 11 that are clearly not zero have the right sign. On those 13, BEB on G₀W₀'s levels is off by 22.7%, and misses the limits too. On 7 more (alcohols, oxides of nitrogen and C2H2), which are too few to judge, the two are off by 12.5% and 20.6%, or 16.1% and 19.5% with a rough value for SiMe4.", "The rates, and the cross sections away from the peak, aren't checked.", "On 240 measured photoelectron bands up to 20 eV, of 50 small closed-shell molecules with no metal (matched in order), G₀W₀ is off by a mean of 0.24 eV (1.6%) and at most 1.0 eV, which passes the limit of 3% that was set beforehand. On 58 measured first bands of closed shells, many with heavy atoms, G₀W₀ is off by a mean of 0.15 eV (1.3%) and at most 0.5 eV, which passes the limit of 3% that was set beforehand. Radicals' aren't checked.", "On 16 measured polarisabilities (of hydrides, halides, three metallocenes and OsO4), ωB97M-V is off by a mean of 0.31 Å³ (3.6%), which passes the limit of 6% that was set beforehand, as do its trends. It had no case like this one, so this counts as unchecked."], "vertical_ionisation_energy_eV": {"ωB97M-V": 8.22, "PBE0-D3(BJ)": 8.1, "r²SCAN-D4": 8.07, "B2GP-PLYP-D3(BJ)": 8.05, "CCSD(T)": 8.04}, "Hartree–Fock_orbitals_[binding_eV,kinetic_eV,electrons]": [[8.7, 13.6, 1, "moved to the ionisation energy"], [10.8, 17.3, 2], [11.0, 18.3, 3], [11.6, 16.9, 2], [12.3, 14.7, 3], [12.9, 16.0, 2], [19.5, 11.1, 1], [21.1, 11.0, 1], [27.5, 13.3, 2], [28.2, 11.7, 2]], "BEB_cross_section_Å²": {"10 eV": 0.302, "12 eV": 1.05, "15 eV": 3.51, "20 eV": 6.84, "30 eV": 10.5, "50 eV": 12.7, "70 eV": 12.6, "100 eV": 11.6, "200 eV": 8.45, "500 eV": 4.64, "1000 eV": 2.74}, "its_peak": {"eV": 57, "Å²": 12.8}, "BEB_rate_coefficient_for_Maxwellian_electrons_m³_per_s": {"kT = 2 eV": {"value": 6.3e-16, "with_the_methods'_highest_and_lowest_ionisation_energies": [6.3e-16, 6.7e-16]}, "kT = 3 eV": {"value": 4.5e-15, "with_the_methods'_highest_and_lowest_ionisation_energies": [4.5e-15, 4.6e-15]}, "kT = 5 eV": {"value": 2.5e-14, "with_the_methods'_highest_and_lowest_ionisation_energies": [2.5e-14, 2.6e-14]}, "kT = 10 eV": {"value": 1.1e-13, "with_the_methods'_highest_and_lowest_ionisation_energies": [1.1e-13, 1.1e-13]}}, "on_G₀W₀'s_levels": {"G₀W₀_levels_[binding_eV,kinetic_eV,electrons,make-up]": [[8.2, 13.7, 1, "72% Bi 6p, 27% Br 4p"], [10.5, 18.2, 5, "93% Br 4p"], [10.8, 17.9, 1, "100% Br 4p"], [11.0, 15.7, 1, "87% Br 4p"], [11.6, 14.6, 2, "72% Br 4p, 24% Bi 6p"], [11.8, 14.8, 1, "69% Br 4p, 24% Bi 6p"], [12.4, 16.0, 2, "76% Br 4p, 20% Bi 6p"], [18.3, 11.4, 1, "70% Bi 6s"], [19.2, 11.5, 1, "70% Bi 6s"], [23.6, 13.5, 2, "92% Br 4s"], [24.2, 11.6, 2, "80% Br 4s"]], "BEB_cross_section_Å²": {"10 eV": 0.305, "12 eV": 1.46, "15 eV": 4.28, "20 eV": 7.83, "30 eV": 11.8, "50 eV": 14.0, "70 eV": 13.8, "100 eV": 12.6, "200 eV": 9.12, "500 eV": 4.98, "1000 eV": 2.93}, "its_peak": {"eV": 55, "Å²": 14.1}, "BEB_rate_coefficient_for_Maxwellian_electrons_m³_per_s": {"kT = 2 eV": 7.8e-16, "kT = 3 eV": 5.4e-15, "kT = 5 eV": 2.9e-14, "kT = 10 eV": 1.3e-13}, "agreement": "Its first level, at 8.20 eV, is 1% above ωB97M-V's vertical ionisation energy without its spin–orbit shift. Its peak is 10% above that on Hartree–Fock's levels, and its rate at kT = 3 eV is 21% above theirs."}, "in_ωB97M-V": {"dipole_moment_D": 3.27, "mean_polarisability_Å³": 13.6}, "atoms_in_ωB97X-D3(BJ)_Å": "Bi 0.000 0.000 0.000; Br -0.728 -0.436 2.406; Br 2.105 -1.441 -0.028", "run_times": ["ωB97X-D3(BJ) relaxations of a neutral species, with its vibrations, and its single points in four functionals and with spin–orbit coupling, and its ions at that structure, its Hartree–Fock orbitals and its dipole in small fields, in PySCF (3 atoms): 599 s on 4 vCPUs (AMD EPYC).", "ωB97X-D3(BJ) single points of a neutral and its cation, with the neutral's Hartree–Fock orbitals and G0W0 levels, in PySCF (3 atoms): 72 s on 4 vCPUs (AMD EPYC)."]}